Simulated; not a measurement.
{"formula": "Mg13Al14", "space_group": "Im-3m", "property": "Bader charges", "method": {"name": "r²SCAN, with Bader's analysis of the density", "program": "our DFT code", "known_error": "In our tests on over 100 crystals, our DFT code's and VASP's mean charges of an element differed by 0.01 e in the median, and by about 0.3 e at most, in perchlorates, where our DFT code's match a calculation with all the electrons."}, "notes": ["Sites are numbered by element in the order of the structure's list, and are given only where an element's atoms differ by 0.05 e or more.", "A Bader charge is not an oxidation state: in a salt it's usually smaller, and in an alloy it also counts how the atoms share the space.", "Our own script averages the atoms' charges, and gives any maximum of the density on a bond between two like atoms of a non-metal or metalloid to those atoms.", "Electrons between the atoms, as in an electride, count as an atom's unless the density has a maximum there.", "The remaining notes are on the crystal's structure and ground state.", "A real form can lie above another if it is made at high pressure or temperature. DFT can also misrank two forms, as r²SCAN puts rutile above anatase, and hcp Co above bcc."], "caution": "The crystal's structure or ground state is in some doubt; see the notes after the results.", "structure": {"cell": {"a": 10.09}, "sites": [["Mg", "2a", 0, 0, 0], ["Mg", "24h", 0, 0.3425, 0.3425], ["Al", "12e", 0.3037, 0, 0], ["Al", "16f", 0.1709, 0.1709, 0.1709]], "relaxed_in": "r²SCAN", "starting_structure": "a calculated one from the Materials Project"}, "values": {"mean_charges_e": {"Mg": 1.41, "Al": -0.93}, "charges_of_unlike_sites_e": {"Mg1": 1.56, "Mg2": 1.39, "Al1": -1.11, "Al2": -0.8}, "mean_basin_volumes_Å3": {"Mg": 7.5, "Al": 26.6}, "electrons_outside_the_atoms_per_formula_unit": 5.25}, "ground_state": {"method": "r²SCAN", "program": "our DFT code", "energy_above_hull_meV_per_atom": 101, "magnetic_order": "none"}, "notes_on_the_results": {"notes": ["The density has maxima away from the nuclei, whose 5.25 electrons per formula unit belong to no atom.", "The basins leave out 9% of the cell, where the density is under 0.001 electrons per bohr³ or belongs to no atom.", "The remaining notes are on the crystal's structure and ground state.", "Another structure of this formula, one built by analogy with a form of Ca₁₃Al₁₄, in space group C2/m, lies 46 meV per atom below the crystal."]}, "run_times": {"this_property": ["Our DFT code, r²SCAN single point with Bader charges (27 atoms, 6×6×6 k-mesh): 13 s on 16 vCPUs (AMD EPYC)."]}}